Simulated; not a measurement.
{"material": "amorphous Ba₀.₈Ti₀.₂O₁.₂ on 4H-SiC", "family": "amorphous insulators on GaN and silicon carbide", "design": {"channel": "4H-SiC", "host": "Ba", "guest": "Ti", "share": 0.2, "nitrogen": 0}, "what": "one cell of amorphous Ba₀.₈Ti₀.₂O₁.₂", "formula": "Ba32Ti8O48", "method": "Quenched from the melt with the learned potential PET-MAD, which also gave the vibrations, and relaxed with its cell in r²SCAN (our DFT code). The gap with vibrations is from one snapshot, so its difference from the gap at rest is noisy. A gap is at Γ. It passes over one filled level for every 20 anions, and up to as many empty ones that are spread over fewer than ten atoms. The optical permittivity is from r²SCAN in VASP.", "check_against_measurements": {"summary": "Barriers for holes were compared with 18 photoemission values from three groups, mostly of simple oxides on GaN. A change of insulator within one group's values was 0.63 eV off, against 1.03 eV for predicting no change, but among the metal oxides alone it was hardly better than predicting no change. Barriers for electrons failed the same check (1.6 eV off, no better than no change), and oxynitrides, the interface's own dipole and the other properties are unchecked.", "properties": {"barrier for holes": {"bar": "missed, with an error in a change of 0.63 eV, where 0.5 was allowed and predicting no change gives 1.03", "least_change_taken_as_resolved": "0.65 eV"}}, "failed": {"barrier for electrons": "an error in a change of 1.63 eV, against a bar of 0.50 and 1.60 for predicting no change"}}, "known_limit": "Against 12 measured cases on GaN and SiC, ten of this method's conduction edges were within about 0.8 eV, as often high as low. MgO's was about 3 eV too low, and that of an oxide of Al and Ti 1.5 eV too high. So a change in the barrier for electrons between insulators was no better than predicting none.", "caveats": ["By our own rule, a cell is partly crystallised if its cations' strongest Bragg peak is over half a perfect crystal's. Glassy ones have 0.15 to 0.4 of it, and some lie between.", "The hybrid's gaps of these glasses can miss those of real films by about 2 eV either way. Silica's is 9.9 eV against a measured 8.9 (Afanas'ev and Stesmans, 2000), and MgO's barriers on GaN are 2.3 eV for holes and 0.1 for electrons, against a measured 1.2 and 2.8 (Supardan and colleagues, 2019)."], "quench_ps": 14.1, "partly_crystallised": false, "density_g_cm3": 4.818, "optical_permittivity_zz": 3.39, "gap_ev": {"r2scan": 3.014, "hse06": 3.881, "dielectric_dependent_pbe0": 4.962, "dielectric_dependent_pbe0_with_vibrations": 4.687}, "cations": {"Ba": {"anions_around": 5.469, "median_bond_angstrom": 2.721}, "Ti": {"anions_around": 4.0, "median_bond_angstrom": 1.818}}, "largest_force_left_ev_angstrom": 0.036, "structure_from_learned_potential": {"lattice_angstrom": [[12.382, 0.0, 0.0], [0.0, 12.382, 0.0], [0.0, 0.0, 12.382]], "sites_fractional": [["Ba", 0.6206, 0.2026, 0.5053], ["O", 0.481, 0.965, 0.8196], ["Ba", 0.2552, 0.0696, 0.0554], ["Ba", 0.6061, 0.958, 0.0272], ["Ti", 0.9153, 0.5649, 0.1517], ["Ba", 0.6753, 0.5558, 0.9386], ["O", 0.3971, 0.4943, 0.2346], ["Ti", 0.0784, 0.9278, 0.9013], ["O", 0.5182, 0.4348, 0.9827], ["Ba", 0.508, 0.119, 0.263], ["Ba", 0.0616, 0.8909, 0.2529], ["O", 0.7497, 0.3491, 0.7835], ["Ba", 0.0462, 0.3273, 0.2017], ["O", 0.8504, 0.3079, 0.2631], ["O", 0.2577, 0.7229, 0.1788], ["O", 0.6987, 0.4035, 0.5614], ["Ba", 0.2169, 0.3816, 0.5801], ["O", 0.972, 0.1909, 0.7341], ["Ba", 0.3922, 0.483, 0.8187], ["Ba", 0.9049, 0.3209, 0.5988], ["O", 0.7725, 0.5292, 0.1459], ["Ba", 0.0775, 0.0379, 0.6507], ["O", 0.8996, 0.5313, 0.5188], ["O", 0.721, 0.1278, 0.2725], ["O", 0.2681, 0.9267, 0.6259], ["Ti", 0.2718, 0.8109, 0.5384], ["Ti", 0.4234, 0.3932, 0.337], ["Ba", 0.0696, 0.637, 0.685], ["Ba", 0.7263, 0.4891, 0.3699], ["Ti", 0.8456, 0.1755, 0.3313], ["O", 0.3958, 0.7854, 0.4596], ["Ti", 0.6417, 0.3945, 0.695], ["Ba", 0.5259, 0.2172, 0.8914], ["O", 0.654, 0.6674, 0.4385], ["O", 0.3369, 0.2982, 0.8648], ["Ba", 0.3235, 0.8177, 0.8075], ["Ba", 0.442, 0.6423, 0.0887], ["O", 0.7096, 0.9175, 0.8354], ["Ba", 0.1969, 0.1558, 0.384], ["O", 0.4579, 0.0645, 0.4546], ["O", 0.5915, 0.5303, 0.7315], ["O", 0.5623, 0.3403, 0.3286], ["O", 0.5365, 0.2929, 0.6863], ["O", 0.7225, 0.162, 0.993], ["O", 0.1474, 0.2381, 0.0547], ["O", 0.9342, 0.7036, 0.1236], ["O", 0.9985, 0.488, 0.059], ["Ba", 0.8467, 0.7948, 0.933], ["Ba", 0.4868, 0.6229, 0.5562], ["O", 0.2777, 0.6973, 0.6338], ["Ba", 0.7105, 0.7659, 0.2079], ["O", 0.6279, 0.0286, 0.6445], ["O", 0.9704, 0.1058, 0.2862], ["O", 0.0974, 0.7938, 0.8419], ["Ti", 0.0102, 0.5007, 0.4306], ["Ti", 0.5996, 0.9212, 0.7412], ["O", 0.3817, 0.4599, 0.4623], ["O", 0.5821, 0.7973, 0.6615], ["Ba", 0.5823, 0.8931, 0.4644], ["O", 0.8262, 0.1802, 0.4766], ["O", 0.625, 0.7271, 0.0271], ["Ba", 0.7951, 0.1156, 0.798], ["O", 0.3333, 0.2833, 0.2991], ["O", 0.8691, 0.6134, 0.8034], ["O", 0.4474, 0.1602, 0.0735], ["O", 0.2192, 0.0155, 0.2482], ["O", 0.9454, 0.9811, 0.8768], ["O", 0.1237, 0.562, 0.4915], ["O", 0.9798, 0.5375, 0.2876], ["Ba", 0.6837, 0.3064, 0.134], ["Ba", 0.8895, 0.0728, 0.0789], ["O", 0.206, 0.1776, 0.593], ["O", 0.0526, 0.3596, 0.4339], ["Ba", 0.1463, 0.2441, 0.8453], ["Ba", 0.3894, 0.0944, 0.6466], ["Ba", 0.9332, 0.435, 0.8638], ["Ba", 0.3555, 0.8751, 0.2765], ["Ba", 0.2592, 0.6174, 0.3501], ["O", 0.1818, 0.0187, 0.8494], ["O", 0.7945, 0.9103, 0.0971], ["O", 0.3236, 0.6419, 0.928], ["O", 0.0953, 0.9117, 0.0456], ["Ba", 0.1403, 0.6776, 0.0234], ["O", 0.1677, 0.8144, 0.4354], ["O", 0.0975, 0.4459, 0.7416], ["Ba", 0.3441, 0.3417, 0.0783], ["Ba", 0.7535, 0.6484, 0.6346], ["O", 0.5491, 0.9015, 0.2308]]}, "structure_after_r2scan": {"lattice_angstrom": [[12.858, 0.648, 0.312], [0.648, 12.213, -0.113], [0.312, -0.113, 12.211]], "sites_fractional": [["Ba", 0.6032, 0.2162, 0.5324], ["O", 0.4821, 0.9506, 0.8511], ["Ba", 0.2892, 0.0543, 0.042], ["Ba", 0.6095, 0.9487, 0.0269], ["Ti", 0.9101, 0.5133, 0.113], ["Ba", 0.6642, 0.5799, 0.9462], ["O", 0.3802, 0.4942, 0.2603], ["Ti", 0.0905, 0.9364, 0.8996], ["O", 0.5631, 0.4252, 0.0209], ["Ba", 0.5345, 0.1321, 0.2646], ["Ba", 0.1084, 0.9151, 0.2707], ["O", 0.736, 0.4047, 0.8019], ["Ba", 0.0432, 0.2773, 0.2175], ["O", 0.8412, 0.3072, 0.3054], ["O", 0.2322, 0.7332, 0.197], ["O", 0.677, 0.4418, 0.5721], ["Ba", 0.188, 0.3774, 0.5565], ["O", 0.9606, 0.2324, 0.7168], ["Ba", 0.3492, 0.4701, 0.7834], ["Ba", 0.8761, 0.3276, 0.5553], ["O", 0.7703, 0.5398, 0.1441], ["Ba", 0.0861, 0.0623, 0.6554], ["O", 0.8653, 0.534, 0.4577], ["O", 0.7376, 0.1299, 0.2373], ["O", 0.3384, 0.9355, 0.6228], ["Ti", 0.281, 0.8392, 0.5406], ["Ti", 0.4116, 0.3927, 0.3638], ["Ba", 0.0844, 0.6554, 0.6791], ["Ba", 0.6983, 0.4832, 0.3547], ["Ti", 0.8334, 0.1635, 0.3323], ["O", 0.3776, 0.7914, 0.4299], ["Ti", 0.6275, 0.4285, 0.7134], ["Ba", 0.546, 0.2443, 0.9159], ["O", 0.6343, 0.6786, 0.4271], ["O", 0.3406, 0.29, 0.8757], ["Ba", 0.3477, 0.8007, 0.8061], ["Ba", 0.4294, 0.5901, 0.0833], ["O", 0.7131, 0.8934, 0.8291], ["Ba", 0.2854, 0.1067, 0.4233], ["O", 0.4649, 0.1039, 0.4732], ["O", 0.5522, 0.557, 0.7539], ["O", 0.5503, 0.3432, 0.3567], ["O", 0.5411, 0.3192, 0.7149], ["O", 0.732, 0.1449, 0.9711], ["O", 0.1808, 0.2332, 0.066], ["O", 0.9493, 0.5981, 0.0033], ["O", 0.9253, 0.3757, 0.0546], ["Ba", 0.8798, 0.7847, 0.8959], ["Ba", 0.4858, 0.6251, 0.5511], ["O", 0.2785, 0.7151, 0.6234], ["Ba", 0.6996, 0.7563, 0.2234], ["O", 0.6057, 0.0363, 0.6706], ["O", 0.9594, 0.0945, 0.2761], ["O", 0.1178, 0.797, 0.8446], ["Ti", 0.9923, 0.5103, 0.3923], ["Ti", 0.5954, 0.9158, 0.7539], ["O", 0.3649, 0.4631, 0.4937], ["O", 0.5724, 0.7975, 0.6687], ["Ba", 0.5464, 0.9045, 0.4811], ["O", 0.8013, 0.1558, 0.4799], ["O", 0.5584, 0.7321, 0.0755], ["Ba", 0.8033, 0.1107, 0.7827], ["O", 0.333, 0.2844, 0.327], ["O", 0.8899, 0.6292, 0.7461], ["O", 0.4563, 0.1475, 0.0791], ["O", 0.2678, 0.0027, 0.2408], ["O", 0.9611, 0.9874, 0.8569], ["O", 0.08, 0.5869, 0.4658], ["O", 0.9954, 0.5174, 0.2359], ["Ba", 0.7322, 0.3118, 0.1056], ["Ba", 0.8765, 0.0298, 0.0827], ["O", 0.2203, 0.1879, 0.6268], ["O", 0.0387, 0.3697, 0.4221], ["Ba", 0.1531, 0.2596, 0.8599], ["Ba", 0.392, 0.1161, 0.7094], ["Ba", 0.9346, 0.4431, 0.83], ["Ba", 0.4038, 0.8387, 0.2251], ["Ba", 0.2483, 0.6321, 0.3693], ["O", 0.1909, 0.0219, 0.849], ["O", 0.7924, 0.8611, 0.0762], ["O", 0.3137, 0.6242, 0.9252], ["O", 0.0862, 0.9225, 0.0468], ["Ba", 0.1408, 0.6827, 0.0292], ["O", 0.1586, 0.9017, 0.4897], ["O", 0.1378, 0.4613, 0.7471], ["Ba", 0.3364, 0.3264, 0.1033], ["Ba", 0.7492, 0.6553, 0.6096], ["O", 0.5664, 0.9235, 0.2656]]}, "run_times": ["r²SCAN and HSE06 on the channel's crystal in our DFT code (8 atoms): 8 s on 16 vCPUs (Intel Xeon).", "melt, quench and vibrations of the glass with PET-MAD, 6 runs (88 atoms): 567 to 1,671 s each on 4 vCPUs (AMD EPYC, Intel Xeon).", "r²SCAN relaxation of the glass in our DFT code, 6 runs (88 atoms): 471 to 1,022 s each on 16 vCPUs (Intel Xeon).", "levels of the glass in our DFT code, once with HSE06 and twice with dielectric-dependent PBE0, 6 runs (88 atoms): 453 to 738 s each on 16 vCPUs (Intel Xeon).", "melt and quench of the insulator on the channel with PET-MAD, 10 runs (268 atoms): 970 to 1,612 s each on 16 vCPUs (AMD EPYC).", "r²SCAN relaxation of the stack in our DFT code, 10 runs (364 atoms): 248 to 932 s each on 16 vCPUs (AMD EPYC, Intel Xeon)."]}